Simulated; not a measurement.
{"film": "amorphous In–Zn oxide (In:Zn = 2:1)", "defect": "an added H₂ molecule", "series": "H₂ molecules in amorphous In–Zn oxide (In:Zn = 2:1), from site to site", "method": "Plane-wave PAW DFT in our DFT code, at the one k-point (¼, ¼, ¼) and at the film's own fixed lattice. r²SCAN found the structures, with the middle of a smooth cutoff at 330 eV in the searches and then at 540 eV. HSE06, DD-PBE0 and HISS are single points at those structures, at 510 eV. DD-PBE0 has 1/ε∞ = 0.246 of exact exchange, by the film's calculated ε∞, and HISS is a double range-separated hybrid. An even number of electrons was relaxed without spin, and then tested for a lower magnetic state in r²SCAN, but in the hybrids only at saddles with a narrow gap. \"HSE06, relaxed\" is no single point, but has each structure converged again in HSE06. At each charge DFT relaxed starting structures about the site, and for a full shell that stayed there a learned potential proposed more. The lowest form at the site was taken, which needn't be the lowest in the cell. Where hops were searched, it then settled, step by step, into any lower minimum that it reaches with its electrons kept, either over less than 0.2 eV or, if that minimum is no hop away, by a way no higher than its lowest hop. Values are for the settled form unless they say otherwise. Only intact H₂ was searched, and a split pair may lie lower. Its turning is treated as a harmonic vibration, which is crude in a wide void. A formation energy has the Fermi level at the conduction edge, counts O from ½O₂ and H from ½H₂ at rest, and has Kumagai and Oba's correction for a charge's images. A level (q/q′) is the Fermi level at which those charges tie. Levels are counted from the same method's conduction edge in the perfect cell, with its atoms at rest, so a negative one is in the gap and a positive one in the band. That edge is at Γ, from a 2×2×2 mesh. Electrons that spread over more than a quarter of the atoms are the band's, and give no value. Atoms' shares and charges, lengths and harmonic wavenumbers are r²SCAN's. A free energy adds the ideal gas and three modes for each atom that comes or goes, and no other change in the film's vibrations or edges. To see whether the glass itself had relaxed, each full shell's form was undone, with any missing O put back in the best of up to 25 holes. A form one hop away wasn't, and may include such a gain. It's the end of one of the lowest few hops, and others may end lower. In, Ga and Zn count as bonded to O within 2.65, 2.35 and 2.5 Å, and to H within 2.45, 2.2 and 2.25. A bond to O is broken or made if it passes that by 0.15 Å on both sides. Coordinates are in Å from the O, the vacant site, the H or the middle of two H.", "film's_making": "The film is modelled by 8 cubic, periodic and stoichiometric cells of 168 atoms, with no surface and no hydrogen of their own. A learned potential cooled each from a melt, at 30 K/ps from 1,900 to 700 K, at no pressure. Most compositions were cooled more slowly, but those like this one then tend to crystallise. r²SCAN relaxed the cells to zero pressure, though a cube keeps a shear stress of about 1 GPa, and aged them: it put a vacancy (neutral, and +2) or a proton at each O, or a hydride beside each metal atom, relaxed, undid that and relaxed again, and kept any form that was over 0.04 eV lower with no O–O or metal–metal bond. A wider search can still find lower ones. A sputtered or ALD film isn't made so, and its structure may differ.", "known_errors": "At 34 sites r²SCAN's search was repeated with twice the effort and another seed. Of their 60 forms, 49 kept their energy within 0.05 eV. Seven came out lower, by up to 0.4 eV (about 30% of r²SCAN's gap), and four higher, by up to 0.75. Forms in five compositions were relaxed again in cells eight times as large, in r²SCAN at the lower cutoff and with no new search. Some bare vacancies then gave their electrons to the band, and fell by 0.4 to 1.5 eV (30% of r²SCAN's gap or more), so the small cell can hold forms that a film wouldn't. They were all three neutral ones whose filled level lay within 0.3 eV of the conduction edge, three of 13 from there to 0.7, and seven of nine at +1 within 0.6, but none of 13 deeper forms. With electrons kept at the defect, 39 levels moved by 0.05 eV (root mean square; 4% of that gap), and 81 formation energies by 0.06, but 20 others, in which more than five atoms move over 0.5 Å, by 0.18 (15%). At the same structures, 16 r²SCAN levels differed in VASP by 0.04 eV, and 40 formation energies by 0.07 (root mean squares; 3 and 5% of the gap). From each method's conduction edge, 29 levels lay on average 0.57 eV higher in r²SCAN than in the RPA with G₀W₀'s edge, and 0.40 higher in HSE06 (19 and 14% of G₀W₀'s gap). DD-PBE0's and HISS's differed from the RPA's by 2 and 5% of it (root mean squares), though their gaps are 17% wider.", "lab_check": "We found no measured energy of H₂ in such a film, so that is unchecked. In crystalline ZnO, r²SCAN's harmonic H–H stretch was 1.4% under the one that measured lines imply.", "cell": {"atoms": "In48 Zn24 O96", "side_Å": 12.98, "film's_density_g/cm³": 6.48}, "site": "cell 5, site 146, an O that was chosen beside its cell's widest void", "cell's_gap_eV": {"r²SCAN": 0.92, "HSE06": 1.98, "DD-PBE0": 2.63, "HISS": 2.87, "HSE06, relaxed": 2.05}, "charges": [{"charge": "0", "starting_structures": "33, of which 6 went to another place or bonding", "hydrogen_is": "one H on metal and a hydroxyl", "hydrogen": [{"nearest_O_Å": 1.0, "next_O_Å": 2.7, "between_those_O_Å": 3.05, "nearest_O's_metals": "Zn at 2.03 Å (4 O), In at 2.17 Å (6 O), In at 2.40 Å (6 O)", "other_H_Å": 1.485, "Bader_charge_e": 0.56}, {"nearest_O_Å": 2.478, "its_metals": "Zn at 1.65 Å (4 O)", "other_H_Å": 1.485, "Bader_charge_e": -0.47}], "from_the_chosen_site_Å": 1.84, "film's_change": {"furthest_move": "O by 0.93 Å", "move_over_0.5_Å": "1 O", "bonds_broken": "1 In–O", "bonds_made": "2 In–O"}, "atoms_within_3.5_Å_xyz": "H 0.02 0.28 0.69; H -0.02 -0.28 -0.69; O 0.04 0.51 1.66; Zn 1.00 0.78 -1.43; O 2.62 0.63 0.04; O -2.65 -0.47 0.41; In -0.16 -1.48 2.50; Zn -1.90 -2.13 -0.59; In -2.48 0.76 -1.35; O -0.84 1.74 -2.20; Zn 1.97 1.11 1.87; O -0.86 -2.74 0.87; O -2.12 2.28 0.11; In -2.29 1.06 1.87; In 2.86 -1.41 0.23; O 1.79 -1.96 1.94; O 1.41 2.79 -1.12; O 2.08 -0.36 -2.72", "H's_wavenumbers_cm⁻¹": [3026, 1456, 1094, 994, 768, 619], "formation_energy_eV": {"r²SCAN": -0.18, "HSE06": -0.19, "DD-PBE0": -0.2, "HISS": -0.34, "HSE06, relaxed": -0.19}, "to_add_for_a_free_energy_eV": {"for its H, against 0.05 bar of H₂": {"100 °C": 0.73, "250 °C": 0.97, "400 °C": 1.22}}}], "notes": ["At charge 0, it settled outside the places or the bonding that were searched, and the values are for where it went."], "note_on_the_runs": "A run of rough relaxations has up to four, with the time of all and the steps of the longest.", "run_times": ["rough r²SCAN relaxations of a search, in our DFT code, 11 runs (168 to 170 atoms): 50 to 709 s each on 4 vCPUs (AMD EPYC).", "relaxations with a learned potential, and not DFT (170 atoms): 10 s on one shared H100.", "rough r²SCAN relaxations of a search, in our DFT code (168 atoms): 46 s on 8 vCPUs (AMD EPYC).", "r²SCAN relaxation and single point, in our DFT code, 3 runs (168 to 170 atoms): 171 to 242 s each on 8 vCPUs (AMD EPYC).", "single points in HSE06, DD-PBE0, HISS, with the search for lower states, in our DFT code (170 atoms): 51 s on one H100.", "HSE06 relaxation and single point, in our DFT code (170 atoms): 23 s on one H100.", "r²SCAN force constants by finite differences, in our DFT code (170 atoms): 663 s on 8 vCPUs (AMD EPYC).", "the molecule H₂ in each method, in our DFT code (2 atoms): 141 s on 8 vCPUs (AMD EPYC).", "single points in HSE06, DD-PBE0, HISS, with the search for lower states, in our DFT code (168 atoms): 37 s on one H200.", "HSE06 relaxation and single point, in our DFT code (168 atoms): 25 s on one H200.", "single points in r²SCAN, HSE06, DD-PBE0, HISS, with the search for lower states, in our DFT code (168 atoms): 121 s on one H200.", "single points in HSE06, with the search for lower states, in our DFT code (168 atoms): 36 s on one H200."]}